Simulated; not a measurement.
{"material": "A free film of polar orthorhombic (Pca2₁) ZrO2 with (100) faces, 6 layers of cations thick, in a 1×2 cell, at its crystal's own lattice, bare, doped with 1 × (1 Sr for Zr and 1 O vacancy) in the cell", "series": ["A free film of ZrO2, 6 layers of cations thick, with 4 in each, at its crystal's own lattice, doped with 1 × (1 Sr for Zr and 1 O vacancy) in the cell. What changes is the phase and its face.", "A free film of a compound in the phase polar orthorhombic (Pca2₁) with (100) faces, 6 layers of cations thick, in a 1×2 cell, at its crystal's own lattice, bare, doped with 1 × (1 Sr for the host's cation and 1 O vacancy) in the cell. What changes is the compound.", "A free film of polar orthorhombic (Pca2₁) ZrO2 with (100) faces, 6 layers of cations thick, in a 1×2 cell, at its crystal's own lattice, bare, doped with 1 × (a dopant's neutral group) in the cell. What changes is the dopant."], "method": "Plane-wave PAW DFT in VASP 6.6.1, with static nuclei and a 600 eV cutoff, on a neutral periodic film of Zr23SrO47 with 14 Å of vacuum and a dipole correction. It was cut from the crystal's r²SCAN+rVV10 structure (indexed on a cell of 5.273, 5.062 and 5.085 Å at 90.0°, 90.0° and 90.0°), with a face of 5.062 × 10.169 Å at 90.0°. Energies are on a 2×1 k-mesh that is shifted off Γ. Levels are on a 2×1 one with Γ, which can miss a band's edge, and so are HSE06's energies, as differences from r²SCAN+rVV10's. One-shot HSE06 is HSE06's energy and levels on r²SCAN+rVV10's orbitals, without self-consistency. There is no vibrational energy, substrate or electrode. The cell has 24 cation sites, 4 in each layer, so the dopants aren't dilute. At each depth the learned potential PET-MAD, with an electrostatic term of ours, searched their sites and surroundings, from the undoped film's r²SCAN+rVV10 structure. The dopants stay in the named layers of cations, or for an anion beside them, and anything that only balances their charge may lie about a layer further. The middle is only 2 layers under a face's, so it isn't the bulk. It is both central layers, which dopants may share, so the sign of the vacuum's step there can depend on which the search took. r²SCAN+rVV10 relaxed the lowest few, with every atom free and steps from PET-MAD, and the other functionals' values are single points on the lowest that keeps the phase, or failing that the lowest. For the solution energy the undoped film takes up 1 cation of rock-salt SrO and gives off 1 cation of monoclinic ZrO2. By our own mark, a doped film keeps its phase if the bonds of the half of its cations that lie furthest from the dopants are, as vectors, within 0.16 Å of the undoped film's on average.", "known_errors": ["r²SCAN+rVV10's segregation energies, against 4 estimated from annealed surfaces (Y in ZrO2 and Al2O3, Ca in MgO and Mg in Al2O3): 143% off on average (our mark is 50%), and 3 are too large in size; 4 of 4 have the right sign. This missed our marks. Their trends across dopants, and the solution energies, are unchecked.", "The crystals' ionisation energies in HSE06, one-shot or self-consistent, against 9 from photoemission on oxides and GaN: 7% off on average (our mark is 10%), and 3 are too large in size; the changes between them are 71% off (mark 50%), and 24 of 27 go the right way. This missed our marks.", "A search with twice the effort, from another seed, found a lower form, by over 0.05 eV a cell, in 3 of 35 of the dopants' depths that keep their phase. The largest gain was 1.05 eV a cell, or 70% of their mean solution energy.", "In PBEsol, Quantum ESPRESSO's energies for each area differ from VASP's by 1.1% on average, in 82 of our bare films.", "On average over the 319 of our bare ZrO2 films that had both, one-shot HSE06 differs from self-consistent HSE06 by 0.2% in the energy for each area, +0.05 eV (+0.6%) in the ionisation energy and +0.12 eV (+2.4%) in the gap.", "A dopant's own empty level may be further off. One-shot gaps are wider than self-consistent ones by 10% in TiO2, 32% in CeO2, and within 5% of them in our other compounds that had both.", "A doped film often has several nearly tied forms, and which is lowest can change the vacuum's step by 1 eV, or as much as its whole size."], "doubts": ["Some of these results are doubtful; see the notes after them."], "thickness_at_the_crystal's_density_nm": 1.58, "segregation_energy_eV_per_Sr": {"about": "The film's energy with the dopants there, over that with them in its middle.", "in the top layer": {"r²SCAN+rVV10": -1.948, "r²SCAN": -1.843, "PBEsol": -1.813, "LDA": -2.014, "one-shot HSE06": -1.865, "methods_agree_on_the_sign": "yes"}, "in the second layer": {"r²SCAN+rVV10": -0.649, "r²SCAN": -0.584, "PBEsol": -0.716, "LDA": -0.83, "one-shot HSE06": -0.635, "methods_agree_on_the_sign": "yes"}}, "about_the_edges": "Against the vacuum beside each face. The film's own edges are its last filled and first empty levels, wherever in the film they lie.", "the_undoped_film's_own_edges_eV": {"r²SCAN+rVV10": {"top": {"ionisation_energy": 7.57, "electron_affinity": 3.57}, "bottom": {"ionisation_energy": 7.57, "electron_affinity": 3.57}, "gap": 4.01}, "one-shot HSE06": {"top": {"ionisation_energy": 8.34, "electron_affinity": 3.12}, "bottom": {"ionisation_energy": 8.34, "electron_affinity": 3.12}, "gap": 5.21}}, "about_the_sites": "Coordinations are Hoppe's effective ones, with their weighted bond lengths, and charges are Bader's. A vacancy's place is the undoped film's O site that is left over when the others are paired with the doped film's anions. Those often move so that two or more sites share the vacancy, and another of them, a few Å away, could then as well have been given.", "with_the_dopants": {"in the top layer": {"search": "PET-MAD relaxed 664 starts, of which 155 left the phase, and r²SCAN+rVV10 relaxed 5. Of PET-MAD's starts, 6 came from the forms that like dopants or hosts take. The others ended +0.02, +0.03, +0.03 and +0.04 eV from this one.", "r²SCAN+rVV10_change_in_the_bonds_far_from_them_A": 0.06, "that_change_in_each_layer_from_the_top_A": [0.77, 0.47, 0.21, 0.08, 0.06, 0.04], "solution_energy_eV_per_Sr": {"r²SCAN+rVV10": -0.617, "r²SCAN": -0.561, "PBEsol": -0.75, "LDA": -1.008, "one-shot HSE06": -0.681, "methods_agree_on_the_sign": "yes"}, "change_from_the_undoped_film_in_the_top's_vacuum_over_the_bottom's_eV": {"r²SCAN+rVV10": -1.21, "r²SCAN": -1.21, "PBEsol": -1.17, "LDA": -1.16}, "the_film's_own_edges_eV": {"r²SCAN+rVV10": {"top": {"ionisation_energy": 6.39, "electron_affinity": 2.38}, "bottom": {"ionisation_energy": 7.59, "electron_affinity": 3.58}, "gap": 4.01}, "one-shot HSE06": {"top": {"ionisation_energy": 7.15, "electron_affinity": 1.94}, "bottom": {"ionisation_energy": 8.36, "electron_affinity": 3.14}, "gap": 5.21}}, "r²SCAN+rVV10_sites": [{"what": "Sr", "depth_under_the_top_layer_A": -0.59, "coordination": 4.6, "bond_A": 2.501, "bader_charge_e": 1.64}, {"what": "O vacancy", "depth_under_the_top_layer_A": -1.04, "distances_to_those_before_A": [2.38]}]}, "in the second layer": {"search": "PET-MAD relaxed 583 starts, of which 171 left the phase, and r²SCAN+rVV10 relaxed 1. Of PET-MAD's starts, 11 came from the forms that like dopants or hosts take.", "r²SCAN+rVV10_change_in_the_bonds_far_from_them_A": 0.03, "that_change_in_each_layer_from_the_top_A": [0.58, 0.43, 0.18, 0.04, 0.02, 0.02], "solution_energy_eV_per_Sr": {"r²SCAN+rVV10": 0.682, "r²SCAN": 0.698, "PBEsol": 0.348, "LDA": 0.176, "one-shot HSE06": 0.548, "methods_agree_on_the_sign": "yes"}, "change_from_the_undoped_film_in_the_top's_vacuum_over_the_bottom's_eV": {"r²SCAN+rVV10": -0.2, "r²SCAN": -0.2, "PBEsol": -0.21, "LDA": -0.2}, "the_film's_own_edges_eV": {"r²SCAN+rVV10": {"top": {"ionisation_energy": 7.38, "electron_affinity": 3.36}, "bottom": {"ionisation_energy": 7.58, "electron_affinity": 3.56}, "gap": 4.02}, "one-shot HSE06": {"top": {"ionisation_energy": 8.15, "electron_affinity": 2.92}, "bottom": {"ionisation_energy": 8.35, "electron_affinity": 3.12}, "gap": 5.23}}, "r²SCAN+rVV10_sites": [{"what": "Sr", "depth_under_the_top_layer_A": 2.33, "coordination": 7.0, "bond_A": 2.46, "bader_charge_e": 1.59}, {"what": "O vacancy", "depth_under_the_top_layer_A": -1.11, "distances_to_those_before_A": [3.71]}]}, "in the middle": {"search": "PET-MAD relaxed 581 starts, of which 336 left the phase, and r²SCAN+rVV10 relaxed 4. Of PET-MAD's starts, 9 came from the forms that like dopants or hosts take. The others ended -0.17 (out of the phase), -0.17 (out of the phase) and +0.03 eV from this one.", "r²SCAN+rVV10_change_in_the_bonds_far_from_them_A": 0.12, "that_change_in_each_layer_from_the_top_A": [0.03, 0.04, 0.15, 0.43, 0.48, 0.4], "solution_energy_eV_per_Sr": {"r²SCAN+rVV10": 1.33, "r²SCAN": 1.282, "PBEsol": 1.064, "LDA": 1.007, "one-shot HSE06": 1.183, "methods_agree_on_the_sign": "yes"}, "change_from_the_undoped_film_in_the_top's_vacuum_over_the_bottom's_eV": {"r²SCAN+rVV10": 0.5, "r²SCAN": 0.5, "PBEsol": 0.46, "LDA": 0.46}, "the_film's_own_edges_eV": {"r²SCAN+rVV10": {"top": {"ionisation_energy": 7.58, "electron_affinity": 4.03}, "bottom": {"ionisation_energy": 7.08, "electron_affinity": 3.52}, "gap": 3.56}, "one-shot HSE06": {"top": {"ionisation_energy": 8.35, "electron_affinity": 3.59}, "bottom": {"ionisation_energy": 7.85, "electron_affinity": 3.08}, "gap": 4.76}}, "r²SCAN+rVV10_sites": [{"what": "Sr", "depth_under_the_top_layer_A": 8.12, "coordination": 6.2, "bond_A": 2.409, "bader_charge_e": 1.59}, {"what": "O vacancy", "depth_under_the_top_layer_A": 9.11, "distances_to_those_before_A": [1.89]}]}}, "r²SCAN+rVV10_structure_with_the_dopants_in_the_top_layer": {"cell_A": [[5.062, 0.0, 0.0], [0.0, 10.169, 0.0], [0.0, 0.0, 29.3]], "fractional_positions": {"O": "0.0648 0.7564 0.7611; 0.8026 0.2530 0.7605; 0.4101 0.4706 0.7538; 0.1693 0.9955 0.7075; 0.9440 0.5456 0.6979; 0.5505 0.7633 0.6950; 0.4985 0.2651 0.6771; 0.6599 0.0091 0.6749; 0.9993 0.2903 0.6697; 0.0480 0.7748 0.6666; 0.4734 0.5239 0.6658; 0.0917 0.0413 0.6132; 0.0272 0.5242 0.6060; 0.4831 0.7647 0.6012; 0.5236 0.2610 0.5905; 0.5532 0.0120 0.5864; 0.5213 0.5107 0.5793; 0.9714 0.7602 0.5780; 0.0218 0.2731 0.5768; 0.9484 0.0322 0.5207; 0.9689 0.5298 0.5148; 0.4614 0.7478 0.5078; 0.4644 0.2480 0.5051; 0.4670 0.9970 0.4951; 0.4907 0.4944 0.4895; 0.9472 0.7848 0.4851; 0.9504 0.2815 0.4830; 0.0456 0.0333 0.4288; 0.0422 0.5307 0.4255; 0.5188 0.7459 0.4175; 0.5284 0.2452 0.4166; 0.5209 0.9942 0.4030; 0.5178 0.4951 0.3991; 0.0377 0.7790 0.3941; 0.0477 0.2808 0.3917; 0.9602 0.0241 0.3369; 0.9647 0.5213 0.3344; 0.4828 0.7444 0.3286; 0.4786 0.2438 0.3280; 0.4803 0.9931 0.3084; 0.4844 0.4929 0.3057; 0.9699 0.7664 0.3028; 0.9623 0.2684 0.3006; 0.9961 0.0011 0.2444; 0.9997 0.5036 0.2425; 0.4941 0.7434 0.2395; 0.4883 0.2395 0.2389", "Sr": "0.2552 0.1965 0.7463", "Zr": "0.2714 0.6283 0.7221; 0.8759 0.8732 0.7182; 0.7183 0.3886 0.7172; 0.3434 0.9151 0.6459; 0.7605 0.6449 0.6352; 0.7791 0.1594 0.6333; 0.2790 0.3801 0.6289; 0.2387 0.6308 0.5515; 0.2637 0.1207 0.5504; 0.7200 0.8712 0.5428; 0.7326 0.3765 0.5382; 0.7345 0.1199 0.4605; 0.7442 0.6222 0.4582; 0.2572 0.8689 0.4516; 0.2616 0.3694 0.4499; 0.2580 0.1196 0.3687; 0.2521 0.6203 0.3673; 0.7363 0.8689 0.3610; 0.7384 0.3679 0.3597; 0.7385 0.1214 0.2755; 0.7444 0.6215 0.2749; 0.2535 0.8671 0.2717; 0.2515 0.3673 0.2703"}}, "notes_on_the_results": {"doubts": ["PET-MAD hasn't shown that the film with the dopants in the top layer returns to its phase with the host's own atoms put back, so its values may include a lasting rearrangement of the host.", "PET-MAD hasn't shown that the film with the dopants in the second layer returns to its phase with the host's own atoms put back, so its values may include a lasting rearrangement of the host.", "The film with the dopants in the middle is only metastable. Another, in which the bonds far from them change by 0.25 Å, lies 0.17 eV a cell lower in r²SCAN+rVV10. No barrier towards the lower film was calculated, so this one may only rest on a shoulder on the way there.", "With the dopants in the second layer, the O vacancy has ended at or partly at the top face, so the values there include its own segregation.", "With the dopants in the middle, the bonds of a face's layer change by 0.40 Å, though the film passes our mark, so the values that count from it include that rearrangement.", "The undoped film may have such a lower form too, whether or not its own record has found one, so this doesn't show that the dopants cause it."]}, "run_times": ["a crystal's r²SCAN+rVV10 relaxation in VASP, with steps from PET-MAD, 2 runs (12 atoms): 274 to 1,361 s each on 16 vCPUs (AMD EPYC).", "a search of the faces with the learned potential PET-MAD, 4 runs (36 to 72 atoms): 157 to 364 s each on 16 vCPUs (AMD EPYC, Intel Xeon).", "a film's r²SCAN+rVV10 relaxation in VASP, with steps from PET-MAD, 14 runs (36 to 72 atoms): 689 to 1,897 s each on 16 vCPUs (AMD EPYC, Intel Xeon).", "a search of the dopants' sites with the learned potential PET-MAD, 12 runs (71 atoms): 244 to 549 s each on 32 vCPUs (AMD EPYC, Intel Xeon).", "a search of the dopants' sites with the learned potential PET-MAD, 7 runs (71 atoms): 29 to 117 s each on 8 vCPUs (AMD EPYC, Intel Xeon).", "a film's single points in VASP, in r²SCAN+rVV10, r²SCAN, PBEsol and the LDA, with Bader's charges by critic2, 4 runs (71 to 72 atoms): 1,615 to 2,217 s each on 16 vCPUs (AMD EPYC, Intel Xeon).", "a film's one-shot HSE06 single point in VASP, after one in r²SCAN+rVV10, 4 runs (71 to 72 atoms): 959 to 1,349 s each on 16 vCPUs (AMD EPYC, Intel Xeon).", "a crystal's single points in VASP, in r²SCAN+rVV10, r²SCAN, PBEsol and the LDA, with Bader's charges by critic2, 2 runs (2 to 24 atoms): 99 to 497 s each on 8 vCPUs (AMD EPYC).", "a crystal's one-shot HSE06 single point in VASP, after one in r²SCAN+rVV10 (24 atoms): 267 s on 16 vCPUs (AMD EPYC).", "a crystal's r²SCAN+rVV10 relaxation in VASP, with steps from PET-MAD (2 atoms): 77 s on 8 vCPUs (AMD EPYC).", "a crystal's one-shot HSE06 single point in VASP, after one in r²SCAN+rVV10, 2 runs (2 to 12 atoms): 41 to 197 s each on 8 vCPUs (AMD EPYC).", "a crystal's single points in VASP, in r²SCAN+rVV10, r²SCAN, PBEsol and the LDA, with Bader's charges by critic2 (12 atoms): 179 s on 16 vCPUs (AMD EPYC)."]}